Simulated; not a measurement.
{"formula": "Zr3RhIrAuZn3", "space_group": "P-6", "property": "Mössbauer parameters", "of": {"nucleus": "197Au"}, "method": {"name": "r²SCAN", "program": "dft", "known_error": "Those of linear gold(I) were 11 to 38% too small, and those of square-planar gold(III) up to 1.9 mm/s off, most of all where the measured one is near zero."}, "notes": ["Spin–orbit coupling is left out, which can move the gradients at and beside Ir and Au. In our tests it moved some heavy elements' by next to nothing, and Bi's in Bi₂Se₃ by over half.", "The line was fitted to shifts from −1.47 to +2.45 mm/s, so one outside that range may be further off."], "structure": {"cell": {"a": 7.301, "c": 3.361}, "sites": [["Zr", "3j", 0.0719, 0.3349, 0], ["Rh", "1b", 0, 0, 0.5], ["Ir", "1d", "1/3", "2/3", 0.5], ["Au", "1e", "2/3", "1/3", 0], ["Zn", "3k", 0.3916, 0.332, 0.5]], "relaxed_in": "r²SCAN", "starting_structure": "a calculated one from the Open Quantum Materials Database"}, "values": {"sites": {"Au": {"isomer_shift_mm_per_s": null, "quadrupole_splitting_mm_per_s": 2.4, "Vzz_1e21_V_per_m2": 22.6, "asymmetry": 0, "Vzz_axis": "along c"}}}, "ground_state": {"method": "r²SCAN", "program": "dft", "energy_above_hull_meV_per_atom": 12, "magnetic_order": "none"}, "notes_on_the_results": {"notes": ["The parameters are for atoms at rest. Velocities are for the γ ray of 77.3 keV. The splitting has the sign of eQVzz, for the ground level's tabulated quadrupole moment Q of +547 mb (Stone, IAEA, INDC(NDS)-0833, 2021).", "At Au the isomer shift comes out as +4.95 mm/s.", "By Löwdin's projections in the DFT code, Au's d orbitals hold 9.67 electrons, and dxy + dx²−y² − (dxz + dyz)/2 − dz² is −0.06, with z along the axis of Vzz. These counts move charge from anions to cations, so they compare only between sites with like neighbours, and to about 0.03 electron. A positive imbalance makes Vzz more positive, but uneven p orbitals, which aren't counted, often outweigh it.", "The isomer shift is against a source in Pt, from the density at the nucleus by a straight line that is fitted to the measured shifts of 12 sites. It misses those by nearly a fifth of their range, so the shift isn't given as a value."]}, "run_times": {"this_property": ["r²SCAN single point with electric field gradients (9 atoms, 2,904 k-points): 7.1 min on 4 vCPUs (Intel Xeon).", "r²SCAN single point with electric field gradients on a coarser k-mesh as a check (9 atoms, 1,425 k-points): 86 s on 4 vCPUs (Intel Xeon).", "r²SCAN single point (9 atoms, 735 k-points): 34 s on 4 vCPUs (AMD EPYC).", "Together these used 36 vCPU-minutes."]}}